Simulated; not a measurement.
{"series": "Core levels after adsorption of trimethylsilyl compounds, Me3SiX, on Mo(110), with half a layer of O in threefold hollows (2×1)", "what_changes": "the group X", "about": "These values are gathered from the members' own records, and the series may have further members that aren't given here. A pair of members is compared in the methods that have both. The methods disagree on it if two put it in opposite orders, each by more than any stated margin, and it's otherwise too close to tell if one is within that margin. Signs are counted likewise. A percentage is null where the mean size is within the margin. Agreement between methods doesn't show that they're right.", "quantities": [{"quantity": "Si 2p3/2 binding energy from the Fermi level, in eV", "methods_and_checks": ["Plane-wave PAW DFT in VASP 6.6.1, as the difference of total energies with and without a core hole, corrected on a surface for the hole's periodic images. Each functional takes the same structure, which r²SCAN+rVV10 in our DFT code relaxed, mostly from a learned potential's proposal. Each element's binding energies are tied to one measured line, so the functionals' agreement on their size shows little, and it's their changes between members that test them. The runs have a frozen core, and on our test molecules r²SCAN's 2p shifts of Al, Si, P and S were on average 6 to 7% larger than all-electron PySCF's, by up to 0.6 eV, and some metals' were off by as large a share or more. A small shift whose initial- and final-state parts nearly cancel can be off by a larger one. A member with unlike atoms of an element gives the sort that its note names. Unless the quantity names an element, that atom can be of another element from one member to the next, as the one that binds comes first. Outside metals each face has its own zero, its vacuum level, so a change of binding energy between faces includes that of their potentials, and spectra wouldn't show it as it stands. Members can differ in their site and coverage, and their own records have the known errors."], "members": [{"member": "SiHMe3", "note": "2p3/2 of Si in SiHMe3, bonded to H and 3 C; its sort is unchecked against measurements", "r²SCAN": 100.26, "RPBE": 100.25, "PBEsol": 100.2}, {"member": "SiMe3Cl", "note": "2p3/2 of Si in SiMe3Cl, bonded to 3 C and Cl; its sort is unchecked against measurements", "r²SCAN": 101.42, "RPBE": 101.35, "PBEsol": 101.28}, {"member": "SiMe3(OMe)", "note": "2p3/2 of Si in SiMe3(OMe), bonded to O and 3 C; its own record has a doubt; its sort is unchecked against measurements. With a hole in every cell the work function is under 2 eV, so the species probably draws too many electrons.", "r²SCAN": 101.37, "RPBE": 101.35, "PBEsol": 101.26}], "agreement": {"margin": 0.1, "all methods": {"on_each_member's_sign": {"agree": 3, "disagree": 0}, "on_each_pair's_order": {"agree": 2, "disagree": 0, "too_close_to_tell": 1}}, "RPBE against r²SCAN": {"on_each_member's_sign": {"agree": 3, "disagree": 0}, "on_each_pair's_order": {"agree": 2, "disagree": 0, "too_close_to_tell": 1}, "mean_difference": -0.0333, "mean_absolute_difference_as_percent_of_the_mean_size": 0.0, "mean_absolute_difference_in_changes_between_members_as_percent_of_their_mean_size": 5.2}, "PBEsol against r²SCAN": {"on_each_member's_sign": {"agree": 3, "disagree": 0}, "on_each_pair's_order": {"agree": 2, "disagree": 0, "too_close_to_tell": 1}, "mean_difference": -0.103, "mean_absolute_difference_as_percent_of_the_mean_size": 0.1, "mean_absolute_difference_in_changes_between_members_as_percent_of_their_mean_size": 6.9}}}, {"quantity": "shift of the named atom's line from the free molecule's, in eV", "methods_and_checks": ["Plane-wave PAW DFT in VASP 6.6.1, as the difference of total energies with and without a core hole, corrected on a surface for the hole's periodic images. Each functional takes the same structure, which r²SCAN+rVV10 in our DFT code relaxed, mostly from a learned potential's proposal. Each element's binding energies are tied to one measured line, so the functionals' agreement on their size shows little, and it's their changes between members that test them. The runs have a frozen core, and on our test molecules r²SCAN's 2p shifts of Al, Si, P and S were on average 6 to 7% larger than all-electron PySCF's, by up to 0.6 eV, and some metals' were off by as large a share or more. A small shift whose initial- and final-state parts nearly cancel can be off by a larger one. A member with unlike atoms of an element gives the sort that its note names. Unless the quantity names an element, that atom can be of another element from one member to the next, as the one that binds comes first. Outside metals each face has its own zero, its vacuum level, so a change of binding energy between faces includes that of their potentials, and spectra wouldn't show it as it stands. Members can differ in their site and coverage, and their own records have the known errors."], "members": [{"member": "SiHMe3", "note": "2p3/2 of Si in SiHMe3, bonded to H and 3 C; counted from free SiHMe3's Si bonded to H and 3 C; its sort is unchecked against measurements", "r²SCAN": -0.62, "RPBE": -0.77, "PBEsol": -0.63}, {"member": "SiMe3Cl", "note": "2p3/2 of Si in SiMe3Cl, bonded to 3 C and Cl; counted from free SiMe3Cl's Si bonded to 3 C and Cl; its sort is unchecked against measurements", "r²SCAN": -0.4, "RPBE": -0.56, "PBEsol": -0.46}, {"member": "SiMe3(OMe)", "note": "2p3/2 of Si in SiMe3(OMe), bonded to O and 3 C; counted from free SiMe3(OMe)'s Si bonded to O and 3 C; its own record has a doubt; its sort is unchecked against measurements. With a hole in every cell the work function is under 2 eV, so the species probably draws too many electrons.", "r²SCAN": 0.15, "RPBE": 0.03, "PBEsol": 0.11}], "agreement": {"margin": 0.1, "all methods": {"on_each_member's_sign": {"agree": 2, "disagree": 0, "too_close_to_tell": 1}, "on_each_pair's_order": {"agree": 3, "disagree": 0}}, "RPBE against r²SCAN": {"on_each_member's_sign": {"agree": 2, "disagree": 0, "too_close_to_tell": 1}, "on_each_pair's_order": {"agree": 3, "disagree": 0}, "mean_difference": -0.143, "mean_absolute_difference_as_percent_of_the_mean_size": 36.8, "mean_absolute_difference_in_changes_between_members_as_percent_of_their_mean_size": 5.2}, "PBEsol against r²SCAN": {"on_each_member's_sign": {"agree": 3, "disagree": 0}, "on_each_pair's_order": {"agree": 3, "disagree": 0}, "mean_difference": -0.0367, "mean_absolute_difference_as_percent_of_the_mean_size": 9.4, "mean_absolute_difference_in_changes_between_members_as_percent_of_their_mean_size": 6.5}}}, {"quantity": "C 1s binding energy from the Fermi level, in eV", "methods_and_checks": ["Plane-wave PAW DFT in VASP 6.6.1, as the difference of total energies with and without a core hole, corrected on a surface for the hole's periodic images. Each functional takes the same structure, which r²SCAN+rVV10 in our DFT code relaxed, mostly from a learned potential's proposal. Each element's binding energies are tied to one measured line, so the functionals' agreement on their size shows little, and it's their changes between members that test them. The runs have a frozen core, and on our test molecules r²SCAN's 2p shifts of Al, Si, P and S were on average 6 to 7% larger than all-electron PySCF's, by up to 0.6 eV, and some metals' were off by as large a share or more. A small shift whose initial- and final-state parts nearly cancel can be off by a larger one. A member with unlike atoms of an element gives the sort that its note names. Unless the quantity names an element, that atom can be of another element from one member to the next, as the one that binds comes first. Outside metals each face has its own zero, its vacuum level, so a change of binding energy between faces includes that of their potentials, and spectra wouldn't show it as it stands. Members can differ in their site and coverage, and their own records have the known errors."], "members": [{"member": "SiHMe3", "note": "1s of C in SiHMe3, bonded to 3 H and Si; its own record has a doubt; its sort is unchecked against measurements. With a hole in every cell the work function is under 2 eV, so the species probably draws too many electrons.", "r²SCAN": 284.23, "RPBE": 284.33, "PBEsol": 284.22}, {"member": "SiMe3Cl", "note": "1s of C in SiMe3Cl, bonded to 3 H and Si; its own record has a doubt; its sort is unchecked against measurements. With a hole in every cell the work function is under 2 eV, so the species probably draws too many electrons.", "r²SCAN": 284.4, "RPBE": 284.48, "PBEsol": 284.37}, {"member": "SiMe3(OMe)", "note": "1s of C in SiMe3(OMe), bonded to 3 H and O; its sort is unchecked against measurements", "r²SCAN": 286.18, "RPBE": 286.12, "PBEsol": 286.04}], "agreement": {"margin": 0.1, "all methods": {"on_each_member's_sign": {"agree": 3, "disagree": 0}, "on_each_pair's_order": {"agree": 3, "disagree": 0}}, "RPBE against r²SCAN": {"on_each_member's_sign": {"agree": 3, "disagree": 0}, "on_each_pair's_order": {"agree": 3, "disagree": 0}, "mean_difference": 0.04, "mean_absolute_difference_as_percent_of_the_mean_size": 0.0, "mean_absolute_difference_in_changes_between_members_as_percent_of_their_mean_size": 8.2}, "PBEsol against r²SCAN": {"on_each_member's_sign": {"agree": 3, "disagree": 0}, "on_each_pair's_order": {"agree": 3, "disagree": 0}, "mean_difference": -0.06, "mean_absolute_difference_as_percent_of_the_mean_size": 0.0, "mean_absolute_difference_in_changes_between_members_as_percent_of_their_mean_size": 6.7}}}, {"quantity": "shift from the substrate's own line, of a surface atom that the species has changed, in eV", "methods_and_checks": ["Plane-wave PAW DFT in VASP 6.6.1, as the difference of total energies with and without a core hole, corrected on a surface for the hole's periodic images. Each functional takes the same structure, which r²SCAN+rVV10 in our DFT code relaxed, mostly from a learned potential's proposal. Each element's binding energies are tied to one measured line, so the functionals' agreement on their size shows little, and it's their changes between members that test them. The runs have a frozen core, and on our test molecules r²SCAN's 2p shifts of Al, Si, P and S were on average 6 to 7% larger than all-electron PySCF's, by up to 0.6 eV, and some metals' were off by as large a share or more. A small shift whose initial- and final-state parts nearly cancel can be off by a larger one. A member with unlike atoms of an element gives the sort that its note names. Unless the quantity names an element, that atom can be of another element from one member to the next, as the one that binds comes first. Outside metals each face has its own zero, its vacuum level, so a change of binding energy between faces includes that of their potentials, and spectra wouldn't show it as it stands. Members can differ in their site and coverage, and their own records have the known errors."], "members": [{"member": "SiHMe3", "note": "3d5/2 of surface Mo bonded to H, O and 10 Mo; its sort is unchecked against measurements", "r²SCAN": 0.19, "RPBE": 0.14, "PBEsol": 0.15}, {"member": "SiMe3Cl", "note": "3d5/2 of surface Mo bonded to O and 10 Mo, and to Cl of the species; its sort is unchecked against measurements", "r²SCAN": 0.22, "RPBE": 0.17, "PBEsol": 0.18}, {"member": "SiMe3(OMe)", "note": "3d5/2 of surface Mo bonded to O and 10 Mo, and to O of the species; its sort is unchecked against measurements", "r²SCAN": 0.3, "RPBE": 0.24, "PBEsol": 0.25}], "agreement": {"margin": 0.1, "all methods": {"on_each_member's_sign": {"agree": 3, "disagree": 0}, "on_each_pair's_order": {"agree": 0, "disagree": 0, "too_close_to_tell": 3}}, "RPBE against r²SCAN": {"on_each_member's_sign": {"agree": 3, "disagree": 0}, "on_each_pair's_order": {"agree": 0, "disagree": 0, "too_close_to_tell": 3}, "mean_difference": -0.0533, "mean_absolute_difference_as_percent_of_the_mean_size": 22.5, "mean_absolute_difference_in_changes_between_members_as_percent_of_their_mean_size": null}, "PBEsol against r²SCAN": {"on_each_member's_sign": {"agree": 3, "disagree": 0}, "on_each_pair's_order": {"agree": 0, "disagree": 0, "too_close_to_tell": 3}, "mean_difference": -0.0433, "mean_absolute_difference_as_percent_of_the_mean_size": 18.3, "mean_absolute_difference_in_changes_between_members_as_percent_of_their_mean_size": null}}}]}